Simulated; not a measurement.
{"title": "GeH₄(g) → GeH₃* + H*, at the two atoms of one dimer (bare As and bare As) on GaAs(001)-c(4×4)β", "sort": "dissociative adsorption", "process": "epitaxy on GaAs from the vapour, or its doping, pretreatment or contamination", "equation": "GeH₄(g) → GeH₃* + H*", "surface": "GaAs(001)-c(4×4)β: blocks of three As dimers on a whole layer of As. It is clean. The site is the two atoms of one dimer (As and As), which are bare. That dimer is the middle one of its block. In the equation, * marks a group on the surface.", "molecules": ["germane"], "series": [{"series": "dissociative adsorption, as the reaction changes (crystal: GaAs; face: (001)-c(4×4)β; cover of the other sites: none; at the two atoms of one dimer (bare As and bare As))", "what_changes": "the reaction", "here": "GeH₄(g) → GeH₃* + H*"}, {"series": "dissociative adsorption, as the face changes (reaction: GeH₄(g) → GeH₃* + H*; crystal: GaAs; cover of the other sites: none)", "what_changes": "the face", "here": "(001)-c(4×4)β, at the two atoms of one dimer (bare As and bare As)"}], "method": {"slab": "The slab has 8 atomic layers, and was built at the bulk's r²SCAN+rVV10 lattice constants. Its lowest two layers are held, as is the underside's ending of H on three dangling bonds in four. The top's reconstruction and cover were chosen, and weren't tested against others. For this record DFT relaxed all but the 28 held atoms of the slab's 74 (Ga₂₄As₃₈H₁₂), in a periodic cell of 11.30 by 11.30 Å at 90° (1.28 nm²) that is 27.5 Å high.", "dft": "Plane-wave PAW DFT in our DFT code, with a cutoff of 510 eV (around which the plane waves fade out), a 2×2 mesh of k-points shifted from Γ by 0.5 and 0.5 of a step, Gaussian smearing of 0.02 eV and a dipole correction. Each gas is one molecule in a box, at the same cutoff. Structures were converged on r²SCAN+rVV10's own forces, to 0.03 eV/Å unless a doubt says otherwise, by our optimiser, in which a learned potential only chooses the next point. Each energy is then a single point with a search for lower electronic states, magnetic ones included. The values in HSE06-D3(BJ), rev-vdW-DF2 and RPBE are such single points on r²SCAN+rVV10's structures, and not those methods' own minima or saddles. RPBE has no dispersion term, so can put a state that dispersion binds, as it does a large adsorbed molecule, far too high.", "search": "Paths were searched with the potential PET-MAD (PET-MAD-S 1.6, learned from r²SCAN without spin), with D3(BJ) added. From 2 choices of reacting atoms it relaxed 100 poses with the bonds half made, tried to climb from 6 of them to saddles, and drove the bonds from 10 other starts, and found 16 paths, repeats included. 2 of the lowest paths were then tried in DFT. The record gives one that runs downhill from the gas if there is one, and otherwise the lowest, preferring those without side reactions. Each saddle has a negative curvature in DFT, and was followed down on both sides. A lower path, or another reaction altogether, may exist. Any barrier between the gas and the path's start wasn't searched for in DFT.", "zero_point_terms": "They are harmonic, from the vibrations of 11 atoms at and around the reacting bonds, with all the others held. Each is for r²SCAN+rVV10's own states, and needn't suit a method whose value is between others.", "warnings": "The optimiser's points go through the program's interface for dynamics, which can warn of a trajectory's energy whenever the search jumps to an unrelated structure. A real change of electronic state at a given structure shows against its single point, and is then listed as a doubt."}, "known_errors": ["This sort of step missed our check against measurements. Against 3 measured activation energies of hydrides' and HCl's sticking on Si(001) and Ge(001), with zero-point terms added and the lowest of our mechanisms for each, r²SCAN+rVV10 was off by 0.33 eV on average (98% of their mean size), and too low in each. On the same structures the error was 0.26 eV (77%) in HSE06-D3(BJ), 0.21 eV (62%) in rev-vdW-DF2, 0.19 eV (57%) in RPBE. An apparent activation energy of sticking is only a rough measure of the saddle's energy from the gas.", "In 94 random steps of this kind, a second search with two to four times the tries found a path more than 0.1 eV lower, or one with no barrier, in 6, where barriers averaged 1.0 eV. Six slower ones hadn't ended, and neither search can find a mechanism that wasn't among its routes.", "On our structures, mostly of non-metals, VASP's single points repeated 133 of r²SCAN+rVV10's barriers to 0.008 eV on average (1% of their mean size), and 159 reaction energies to 0.012 eV (1%). A finer k-mesh moved such values by under 0.01 eV on average (under 1%), and by 0.17 eV at most.", "Energies are electronic ones, extrapolated to no smearing, with no zero-point, thermal or entropy terms and no spin–orbit coupling. They hold for this slab and coverage, and the slab's size wasn't varied for this case."], "doubts": ["Some of these results are doubtful; see the notes after them."], "reacting_bonds": {"site_and_mechanism": "GeH₃ goes to a surface As atom and H to the other", "bonds_to_form": ["Ge75–As4", "H76–As6"], "bonds_to_break": ["Ge75–H76"], "bonds_free_to_break_or_stay": ["As4–As6"]}, "outcome": "One saddle was found on the path.", "values": [{"quantity": "barrier", "definition": "The energy of the saddle less that of the adsorbed complex. The path itself starts 0.09 eV above the latter, and no barrier between those two was calculated.", "eV": {"r²SCAN+rVV10": 1.65, "HSE06-D3(BJ)": 1.68, "rev-vdW-DF2": 1.59, "RPBE": 1.61}, "agreement": "The slab's 3 methods with dispersion span 0.09 eV, or 5% of r²SCAN+rVV10's value.", "zero_point_term_to_add_eV": {"r²SCAN+rVV10": -0.07}}, {"quantity": "saddle's energy from the gas", "definition": "The energy of the saddle less that of the reactants apart. It's negative where the saddle lies below the gas's level.", "eV": {"r²SCAN+rVV10": 1.4, "HSE06-D3(BJ)": 1.3, "rev-vdW-DF2": 1.37, "RPBE": 1.79}, "agreement": "The slab's 3 methods with dispersion agree on the sign, and span 0.10 eV, or 7% of r²SCAN+rVV10's value. RPBE, without dispersion, has the same sign as r²SCAN+rVV10.", "zero_point_term_to_add_eV": {"r²SCAN+rVV10": -0.04}}, {"quantity": "reverse barrier", "definition": "The energy of the saddle less that of the path's end.", "eV": {"r²SCAN+rVV10": 0.85, "HSE06-D3(BJ)": 0.92, "rev-vdW-DF2": 0.77, "RPBE": 0.69}, "agreement": "The slab's 3 methods with dispersion span 0.15 eV, or 18% of r²SCAN+rVV10's value.", "zero_point_term_to_add_eV": {"r²SCAN+rVV10": -0.07}}, {"quantity": "largest rise", "definition": "Each method's own largest rise from one state to a later one, between the reactants and the products, among the states that it calculated. In r²SCAN+rVV10 it's from the adsorbed complex to the saddle.", "eV": {"r²SCAN+rVV10": 1.65, "HSE06-D3(BJ)": 1.68, "rev-vdW-DF2": 1.59, "RPBE": 1.79}, "agreement": "The slab's 3 methods with dispersion span 0.09 eV, or 5% of r²SCAN+rVV10's value.", "zero_point_term_to_add_eV": {"r²SCAN+rVV10": -0.07}}, {"quantity": "adsorption energy", "definition": "The energy of the adsorbed complex less that of the reactants apart. It's negative where the gas binds, before it reacts. Only places near the reacting sites were searched.", "eV": {"r²SCAN+rVV10": -0.25, "HSE06-D3(BJ)": -0.38, "rev-vdW-DF2": -0.22, "RPBE": 0.18}, "agreement": "The slab's 3 methods with dispersion agree on the sign, and span 0.16 eV, or 64% of r²SCAN+rVV10's value. RPBE, without dispersion, has the opposite sign to r²SCAN+rVV10.", "zero_point_term_to_add_eV": {"r²SCAN+rVV10": 0.03}}, {"quantity": "reaction energy", "definition": "The energy of the path's end less that of the reactants apart. It's negative where the step releases energy. The product is the minimum in which this path ends, and may not be the lowest.", "eV": {"r²SCAN+rVV10": 0.55, "HSE06-D3(BJ)": 0.38, "rev-vdW-DF2": 0.6, "RPBE": 1.1}, "agreement": "The slab's 3 methods with dispersion agree on the sign, and span 0.22 eV, or 40% of r²SCAN+rVV10's value. RPBE, without dispersion, has the same sign as r²SCAN+rVV10.", "zero_point_term_to_add_eV": {"r²SCAN+rVV10": 0.02}}, {"quantity": "reaction energy to the lowest product found", "definition": "The same equation's energy, to the lowest product of a separate search over sites and conformers, which a learned potential proposed and DFT relaxed. No path to that product was calculated. This case's series take this value. Its route or site, before it relaxed: GeH₃ goes to a surface As atom and H to the other. In it As4 is bonded to H76, As10 and As11; As6 is bonded to Ge75, As14 and As12; Ge75 is bonded to H79, H77, H78 and As6; H76 is bonded to As4.", "eV": {"r²SCAN+rVV10": -0.44, "HSE06-D3(BJ)": -0.66, "rev-vdW-DF2": -0.28, "RPBE": 0.24}, "agreement": "The slab's 3 methods with dispersion agree on the sign, and span 0.38 eV, or 86% of r²SCAN+rVV10's value. RPBE, without dispersion, has the opposite sign to r²SCAN+rVV10."}], "rate_constants": {"about": "log₁₀ of rates in s⁻¹ over one saddle at one site, by harmonic transition-state theory. Each takes its method's energies, and r²SCAN+rVV10's quantum vibrations of the atoms that the zero-point terms cover, with those under 50 cm⁻¹ raised to that. The spread is that of the methods with dispersion. It isn't the whole error, since tunnelling, other paths, anharmonic motion and the other atoms' entropy are left out. None is given where a barrier is too low for the theory, or from a molecule that the method binds by under 3kT. They haven't been checked against measurements, and aren't rates of growth or etching.", "tables": [{"of": "From the gas over the saddle. It's for a free site and an ideal gas at 1 Torr, and holds while adsorbed molecules mostly desorb again. None is given where they would mostly fill the site.", "rates": [{"celsius": 400, "log10_per_second": {"r²SCAN+rVV10": -7.5, "HSE06-D3(BJ)": -6.7, "rev-vdW-DF2": -7.2, "RPBE": -10.4}, "spread_in_decades": 0.8}, {"celsius": 550, "log10_per_second": {"r²SCAN+rVV10": -5.5, "HSE06-D3(BJ)": -4.8, "rev-vdW-DF2": -5.3, "RPBE": -7.9}, "spread_in_decades": 0.7}, {"celsius": 700, "log10_per_second": {"r²SCAN+rVV10": -4.1, "HSE06-D3(BJ)": -3.5, "rev-vdW-DF2": -3.9, "RPBE": -6.1}, "spread_in_decades": 0.6}]}, {"of": "From the adsorbed complex over the saddle. The molecule can desorb instead, so this doesn't rank gases by how readily they react.", "rates": [{"celsius": 400, "log10_per_second": {"r²SCAN+rVV10": 0.0, "HSE06-D3(BJ)": -0.2, "rev-vdW-DF2": 0.5, "RPBE": null}, "spread_in_decades": 0.7}, {"celsius": 550, "log10_per_second": {"r²SCAN+rVV10": 2.2, "HSE06-D3(BJ)": 2.0, "rev-vdW-DF2": null, "RPBE": null}}, {"celsius": 700, "log10_per_second": {"r²SCAN+rVV10": null, "HSE06-D3(BJ)": 3.5, "rev-vdW-DF2": null, "RPBE": null}}]}, {"of": "Backwards from the path's end over the saddle.", "rates": [{"celsius": 400, "log10_per_second": {"r²SCAN+rVV10": 6.4, "HSE06-D3(BJ)": 5.8, "rev-vdW-DF2": 7.0, "RPBE": 7.6}, "spread_in_decades": 1.2}, {"celsius": 550, "log10_per_second": {"r²SCAN+rVV10": 7.5, "HSE06-D3(BJ)": 7.0, "rev-vdW-DF2": 8.0, "RPBE": 8.5}, "spread_in_decades": 1.0}, {"celsius": 700, "log10_per_second": {"r²SCAN+rVV10": 8.3, "HSE06-D3(BJ)": 7.9, "rev-vdW-DF2": 8.7, "RPBE": 9.1}, "spread_in_decades": 0.8}]}]}, "states": {"about": "All of these are r²SCAN+rVV10's, unless a key names another method. An atom's number is its place in the cell, and a bonded neighbour is any atom within about 1.3 times the sum of the covalent radii, which at a saddle can be a mere contact. Energies count from the surface before the step, with any arriving gas far away. An imaginary wavenumber is from DFT's curvature along a direction that the optimiser's model gave, so its size is a lower limit. Stiff vibrations are the harmonic ones above 1300 cm⁻¹, of the atoms around the reacting bonds alone. Bader's charges are left out where their basins were doubtful, and on a slab with covalent bonds between like atoms, where their signs can mislead. Löwdin's are on another scale, and are too positive by the electrons that their orbitals miss, as their mean shows. A slab's gap and edges are those of the whole thin slab at its k-points, surface states and underside included, so they aren't the material's own. Those points omit Γ, so they can overstate even the slab's gap, and serve only to compare states. Where a molecule has no bound empty level, its LUMO is a state of its box. The dipole is the whole cell's, and is positive where its positive end is on top.", "in_order": [{"state": "the surface before the step", "is": "a minimum", "lengths_Å": {"As4–As6": 2.57}, "bonded_neighbours_Å": {"As4": "As10 2.50, As11 2.50, As6 2.57", "As6": "As12 2.50, As14 2.50, As4 2.57"}, "loewdin_charges_e": {"As4": 0.08, "As6": 0.08, "mean of all atoms": 0.03}, "gap_eV": {"r²SCAN+rVV10": 1.23, "HSE06-D3(BJ)": 1.66}, "band_edges_from_the_vacuum_eV": {"r²SCAN+rVV10": {"highest_filled": -5.29, "lowest_empty": -4.06}, "HSE06-D3(BJ)": {"highest_filled": -5.51, "lowest_empty": -3.84}}, "dipole_e_Å": -0.42}, {"state": "the arriving gas", "is": "a molecule of GeH₄", "lengths_Å": {"Ge75–H76": 1.52}, "stiff_vibrations_per_cm": [2165, 2175, 2176, 2176], "bonded_neighbours_Å": {"Ge75": "H76 1.52, H79 1.52, H78 1.52, H77 1.52", "H76": "Ge75 1.52"}, "loewdin_charges_e": {"Ge75": 0.39, "H76": -0.04, "mean of all atoms": 0.04}, "homo_lumo_gap_eV": {"r²SCAN+rVV10": 8.5, "HSE06-D3(BJ)": 8.66}}, {"state": "the adsorbed complex", "is": "a minimum off the path, the lowest that was found with the gas whole, which may lie at another site", "energy_eV": -0.25, "lengths_Å": {"Ge75–H76": 1.52, "Ge75–As8": 3.77, "Ge75–As6": 3.8}, "stiff_vibrations_per_cm": [2137, 2146, 2152, 2162], "bonded_neighbours_Å": {"As6": "As12 2.50, As14 2.50, As4 2.56", "As8": "Ga17 2.45, Ga16 2.45, As2 2.48", "Ge75": "H79 1.52, H78 1.52, H77 1.52, H76 1.52", "H76": "Ge75 1.52"}, "loewdin_charges_e": {"As6": 0.08, "As8": -0.08, "Ge75": 0.35, "H76": -0.06, "mean of all atoms": 0.03}, "gap_eV": {"r²SCAN+rVV10": 1.22, "HSE06-D3(BJ)": 1.66}, "dipole_e_Å": -0.4}, {"state": "the path's start", "is": "a minimum", "energy_eV": -0.15, "lengths_Å": {"Ge75–As4": 3.93, "H76–As6": 3.1, "Ge75–H76": 1.53, "As4–As6": 2.57}}, {"state": "the saddle", "is": "a saddle", "energy_eV": 1.4, "lengths_Å": {"Ge75–As4": 2.62, "H76–As6": 1.76, "Ge75–H76": 2.05, "As4–As6": 2.51}, "angles_deg": {"H76–Ge75–As4": 60, "As6–As4–Ge75": 84, "Ge75–H76–As6": 127, "As4–As6–H76": 65}, "imaginary_wavenumber_per_cm": 403, "stiff_vibrations_per_cm": [2098, 2113, 2154], "bonded_neighbours_Å": {"As4": "As10 2.49, As6 2.51, As11 2.54, Ge75 2.62", "As6": "H76 1.76, As12 2.49, As4 2.51, As14 2.77", "Ge75": "H79 1.52, H78 1.53, H77 1.53, As4 2.62", "H76": "As6 1.76"}, "loewdin_charges_e": {"As4": 0.16, "As6": 0.16, "Ge75": 0.39, "H76": -0.09, "mean of all atoms": 0.03}, "gap_eV": {"r²SCAN+rVV10": 0.9, "HSE06-D3(BJ)": 1.31}, "dipole_e_Å": -0.15}, {"state": "the path's end", "is": "a minimum", "energy_eV": 0.55, "lengths_Å": {"Ge75–As4": 2.43, "H76–As6": 1.56, "Ge75–H76": 3.54, "As4–As6": 2.51}, "stiff_vibrations_per_cm": [1931, 2140, 2172, 2177], "bonded_neighbours_Å": {"As4": "Ge75 2.43, As10 2.47, As6 2.51, As11 2.51", "As6": "H76 1.56, As12 2.50, As4 2.51", "Ge75": "H78 1.52, H79 1.52, H77 1.52, As4 2.43", "H76": "As6 1.56"}, "loewdin_charges_e": {"As4": 0.2, "As6": 0.17, "Ge75": 0.37, "H76": -0.03, "mean of all atoms": 0.03}, "gap_eV": {"r²SCAN+rVV10": 0.89, "HSE06-D3(BJ)": 1.33}, "dipole_e_Å": -0.03, "other_bonds_since_the_reactants": "As6–As14 parted"}]}, "structures": {"about": "Positions in Å of the reacting groups and the atoms that hold them, with the vacuum along +z. The slab is periodic in its plane, so two bonded atoms may be printed a cell apart. The minima and saddles are r²SCAN+rVV10's.", "the path's start": "As4 6.19 6.21 16.73; As6 8.01 8.03 16.74; As10 7.18 4.41 15.30; As11 4.41 7.18 15.27; As12 9.81 7.06 15.29; As14 7.06 9.81 15.27; Ge75 7.85 5.30 20.17; H76 8.49 5.87 18.92; H77 6.84 4.23 19.77; H78 8.94 4.69 21.04; H79 7.15 6.42 20.92", "the saddle": "As4 6.27 6.19 16.61; As6 8.16 7.80 16.97; As10 7.22 4.34 15.26; As11 4.35 7.20 15.28; As12 9.87 7.00 15.35; As14 7.11 9.79 15.36; Ge75 6.82 5.45 19.06; H76 8.28 6.29 17.87; H77 5.59 4.55 19.19; H78 8.02 4.68 19.61; H79 6.60 6.78 19.77", "the path's end": "As4 6.18 6.03 16.43; As6 8.14 7.36 17.27; As10 7.26 4.18 15.19; As11 4.38 7.27 15.21; As12 9.83 6.92 15.47; As14 7.16 9.84 15.49; Ge75 5.17 5.05 18.41; H76 8.54 5.99 17.90; H77 3.88 4.42 17.89; H78 6.16 4.03 18.94; H79 4.92 6.17 19.40"}, "notes_on_the_results": {"doubts": ["By the path's end, As6–As14 parted too. The equation doesn't show that, and the energies include it."]}, "run_times": ["relaxations with the learned potential PET-MAD and D3(BJ) (74 atoms): 26 s on 8 vCPUs (AMD EPYC).", "search for the step's paths with the learned potential PET-MAD and D3(BJ) (79 atoms): 556 s on 16 vCPUs (AMD EPYC).", "r²SCAN+rVV10 relaxation in our DFT code, with the learned potential PET-MAD choosing the steps, 6 runs (74 to 79 atoms): 61 to 468 s each on 16 vCPUs (AMD EPYC, Intel Xeon).", "r²SCAN+rVV10 single point in our DFT code, with a search for lower electronic states, 9 runs (74 to 79 atoms): 113 to 282 s each on 16 vCPUs (AMD EPYC, AMD EPYC 9755, Intel Xeon, Intel Xeon 6975P-C).", "r²SCAN+rVV10 relaxation of a molecule in our DFT code, with the learned potential PET-MAD choosing the steps (5 atoms): 18 s on 8 vCPUs (AMD EPYC).", "r²SCAN+rVV10 single point of a molecule in our DFT code, with a search for lower electronic states (5 atoms): 19 s on 8 vCPUs (AMD EPYC).", "r²SCAN+rVV10 search for saddles and their ends in our DFT code, with the learned potential PET-MAD choosing the steps (79 atoms): 1,144 s on 16 vCPUs (AMD EPYC).", "search for the lowest product with the learned potential PET-MAD and D3(BJ) (79 atoms): 116 s on 16 vCPUs (Intel Xeon).", "rev-vdW-DF2 single point in our DFT code, with a search for lower electronic states, 2 runs (74 to 79 atoms): 100 to 330 s each on 16 vCPUs (AMD EPYC, AMD EPYC 9755).", "RPBE single point in our DFT code, with a search for lower electronic states, 2 runs (74 to 79 atoms): 81 to 180 s each on 16 vCPUs (AMD EPYC).", "HSE06-D3(BJ) single point in our DFT code, with a search for lower electronic states (79 atoms): 26 s on one H100.", "ωB97M-V single point in our DFT code, with a search for lower electronic states (79 atoms): 60 s on one H100.", "rev-vdW-DF2 single point of a molecule in our DFT code, with a search for lower electronic states (5 atoms): 11 s on 8 vCPUs (AMD EPYC).", "RPBE single point of a molecule in our DFT code, with a search for lower electronic states (5 atoms): 6 s on 8 vCPUs (AMD EPYC).", "HSE06-D3(BJ) single point of a molecule in our DFT code, with a search for lower electronic states (5 atoms): 16 s on 8 vCPUs (AMD EPYC).", "HSE06-D3(BJ) single point in our DFT code, with a search for lower electronic states (74 atoms): 681 s on 16 vCPUs (AMD EPYC).", "rev-vdW-DF2 single points on 3 structures in our DFT code, with a search for lower electronic states (79 atoms): 653 s on 16 vCPUs (Intel Xeon 6975P-C).", "RPBE single points on 3 structures in our DFT code, with a search for lower electronic states (79 atoms): 504 s on 16 vCPUs (Intel Xeon 6975P-C).", "HSE06-D3(BJ) single points on 3 structures in our DFT code, with a search for lower electronic states (79 atoms): 69 s on one H100.", "r²SCAN+rVV10 force constants by finite differences in our DFT code, 4 runs (74 to 79 atoms): 542 to 1,786 s each on 16 vCPUs (AMD EPYC, AMD EPYC 9755, Intel Xeon 6975P-C).", "r²SCAN+rVV10 force constants by finite differences in our DFT code (5 atoms): 53 s on 8 vCPUs (AMD EPYC)."]}